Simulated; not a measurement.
{"formula": "TlScTe2", "space_group": "R-3m", "property": "refractive index and optical absorption", "method": {"name": "r²SCAN+rVV10 by independent particles, moved to HSE06's gap, without excitons, local fields, phonons or spin–orbit coupling", "program": "dft", "known_error": "In our tests on 54 crystals with direct gaps over 1.2 eV, it missed the refractive index measured below the gap by 3% on average, while Abbe numbers were about a quarter too high, and absorption near the edge was often only half the measured."}, "notes": ["If p, d or f levels of Tl and Te form a band edge, spin–orbit coupling mixes them, which can brighten a weak or forbidden transition, though not one that parity forbids, and can shrink the spread between polarisations.", "The onsets share the error of HSE06's gap. In our tests on 56 compounds of Tl, Pb or Bi, HSE06 without spin–orbit coupling missed the measured gap by 0.5 eV on average, and was usually too wide.", "Coordinates of k are in the reciprocal axes of the conventional cell.", "The remaining notes are on the crystal's structure and ground state.", "With spin–orbit coupling a gap in r²SCAN+rVV10 is usually too narrow, so it needn't be nearer the real one than the gap without."], "caution": "Some of these results are doubtful; see the notes after them.", "values": {"refractive_index_at_long_wavelengths": 3.2, "electronic_permittivity": 10.2, "refractive_index_at_589_nm": 4.08, "refractive_index_at_589_nm_by_polarisation": {"across c": 4.18, "along c": 3.89}, "birefringence_at_long_wavelengths": 0.109, "birefringence_at_589_nm": 0.292, "abbe_number": null, "onset_of_direct_absorption_at_1_per_μm_eV": 1.7, "onset_above_band_gap_eV": 1.19, "onset_of_direct_absorption_at_10_per_μm_eV": 2.21, "direct_absorption_at_589_nm_per_μm": 3.2, "efficiency_of_an_ideal_solar_cell_0.5_μm_thick_by_direct_absorption_percent": 5.2}, "structure": {"cell": {"a": 4.226, "c": 24.138}, "sites": [["Tl", "3a", 0, 0, 0], ["Sc", "3b", 0, 0, 0.5], ["Te", "6c", 0, 0, 0.2349]], "relaxed_in": "r²SCAN+rVV10", "starting_structure": "a calculated one from the Materials Project"}, "ground_state": {"method": "r²SCAN+rVV10", "program": "dft", "energy_above_hull_meV_per_atom": 0, "magnetic_order": "none"}, "notes_on_the_results": {"notes": ["Every transition is moved up by 0.47 eV, which makes the least direct gap 1.09 eV, as in HSE06. The band gap in HSE06 is 0.51 eV, and without phonons nothing is absorbed between the two.", "The transition across r²SCAN+rVV10's least direct gap, at the zone-boundary point k = (0, 0, 1.5), is forbidden or nearly so: its Kane energy 2|p|²/m is under 0.01 eV. The first transition at that point whose mean Kane energy is 1 eV or more lies 1.03 eV higher.", "Direct absorption that is under 1 per μm, but can still matter in a thick piece, begins at the least direct gap of 1.09 eV.", "Some polarisation reaches 1 per μm at 1.47 eV, and at 2.05 eV all of them do, a spread of 0.58 eV. By axis, it is first reached at 2.05 eV across c and 1.47 eV along c.", "Up to 8 eV, the mean ε₂, smoothed, has a peak of 19 at 4.0 eV.", "Light of 589 nm lies above the direct gap, so the index there is the real part of a complex one, which we haven't tested and which can change fast with the wavelength. The mean index rises by 0.3205 from 656 to 486 nm, for an Abbe number of 9.7, which doesn't count, since the crystal absorbs at or near those wavelengths.", "Sunlight (AM1.5G) offers 66.4 mA/cm² above the band gap of 0.51 eV, of which a film 500 nm thick on a mirror, with no reflection at its front, absorbs 24.9 by direct transitions. With only the radiative loss of a perfect absorber with that gap, a film's efficiency would be 5.2%. With so indirect a gap a real film also absorbs with a phonon's help, as silicon does, and could be far more efficient.", "Spin–orbit coupling, which is left out, narrows the least direct gap by 0.17 eV, and may move the onsets by as much. The absorption at 589 nm could then be much stronger. A solar cell's efficiency could be far from this one.", "The remaining notes are on the crystal's structure and ground state.", "In r²SCAN+rVV10, a gap as narrow as this crystal's is often half the real one, or less."]}, "run_times": {"this_property": ["HSE06 single point with band energies (4 atoms, 196 k-points, bands at 4 k-points): 19 s on 16 vCPUs (AMD EPYC).", "r²SCAN+rVV10 single point with independent-particle optics, 2 runs (4 atoms, 338 k-points): 13 s (1 k-point for the optics, 13 empty bands) and 9.3 min (28 empty bands) on 4 vCPUs (AMD EPYC).", "Together these used 43 vCPU-minutes."]}}